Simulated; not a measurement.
{"formula": "K2TcOCl5", "space_group": "Pnma", "property": "refractive index and optical absorption", "method": {"name": "r²SCAN+rVV10 by independent particles, moved to HSE06's gap, without excitons, local fields, phonons or spin–orbit coupling", "program": "dft", "known_error": "In our tests on 54 crystals with direct gaps over 1.2 eV, it missed the refractive index measured below the gap by 3% on average, while Abbe numbers were about a quarter too high, and absorption near the edge was often only half the measured."}, "notes": ["The onsets share the error of HSE06's gap. In our tests on 25 oxides of early transition metals to which it gave 2 to 4 eV, HSE06 missed the measured gap, mostly an edge of absorption, by 0.4 eV on average, and was usually too wide."], "caution": "Some of these results are doubtful; see the notes after them.", "values": {"refractive_index_at_long_wavelengths": 1.88, "electronic_permittivity": 3.53, "refractive_index_at_589_nm": 1.96, "refractive_index_at_589_nm_by_polarisation": {"along a": 1.97, "along b": 1.96, "along c": 1.96}, "birefringence_at_long_wavelengths": 0.018, "birefringence_at_589_nm": 0.012, "abbe_number": null, "onset_of_direct_absorption_at_1_per_μm_eV": 2.32, "onset_above_band_gap_eV": 0.03, "onset_of_direct_absorption_at_10_per_μm_eV": 3.68, "direct_absorption_at_589_nm_per_μm": 0, "efficiency_of_an_ideal_solar_cell_0.5_μm_thick_by_direct_absorption_percent": 10.9}, "structure": {"cell": {"a": 12.925, "b": 9.872, "c": 6.673}, "sites": [["K", "8d", 0.1434, 0.0007, 0.166], ["Tc", "4c", 0.408, 0.25, 0.1629], ["O", "4c", 0.0062, 0.25, 0.4913], ["Cl", "4c", 0.2501, 0.25, 0.3958], ["Cl", "4c", 0.2764, 0.25, 0.9148], ["Cl", "4c", 0.5, 0.25, 0.4717], ["Cl", "8d", 0.1058, 0.5099, 0.6841]], "relaxed_in": "r²SCAN+rVV10", "starting_structure": "a calculated one from the Materials Project"}, "ground_state": {"method": "r²SCAN+rVV10", "program": "dft", "energy_above_hull_meV_per_atom": 50, "magnetic_order": "none"}, "notes_on_the_results": {"notes": ["Every transition is moved up by 1.42 eV, which makes the least direct gap 2.29 eV, as in HSE06. That is also its band gap.", "The transition across r²SCAN+rVV10's least direct gap, at Γ, is forbidden or nearly so: its Kane energy 2|p|²/m is under 0.01 eV. No transition at that point up to 3.0 eV higher has a mean Kane energy of 1 eV.", "The polarisations' onsets lie close together: their spread, from where one reaches 1 per μm to where all do, is 0.04 eV.", "Up to 9 eV, the mean ε₂, smoothed by 0.1 eV, has 6 peaks, of which the lowest in energy and the most prominent are 0.35 at 2.6 eV, 2.2 at 4.1 eV, 3.6 at 7.5 eV and 3.5 at 8.5 eV.", "The mean index rises by 0.1056 from 656 to 486 nm, for an Abbe number of 9.1, which doesn't count, since the crystal absorbs at or near those wavelengths.", "Sunlight (AM1.5G) offers 9.1 mA/cm² above the band gap of 2.29 eV, of which a film 500 nm thick on a mirror, with no reflection at its front, absorbs 6.0. With only the radiative loss of a perfect absorber with that gap, a film's efficiency would be 10.9%. That is as uncertain as the absorption near the edge.", "The shift exceeds the gap that it corrects, so the strength of the absorption near the edge is uncertain.", "The remaining notes are on the crystal's structure and ground state.", "At its size, the gap in r²SCAN+rVV10 is typically 20 to 40% too narrow, by our tests, and can be under half the real one."]}, "run_times": {"this_property": ["HSE06 single point with band energies (36 atoms, 12 k-points, bands at 6 k-points): 38 s on 32 vCPUs (AMD EPYC).", "r²SCAN+rVV10 single point with independent-particle optics (36 atoms, 54 k-points, 324 bands, k·p interpolation between the k-points): 91 s on 16 vCPUs (AMD EPYC).", "r²SCAN+rVV10 single point with independent-particle optics (36 atoms, 54 k-points, 1 k-point for the optics, 72 empty bands): 48 s on 16 vCPUs (AMD EPYC).", "Together these used 57 vCPU-minutes."]}}